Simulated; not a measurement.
{"formula": "Ti5Ir4Zn", "space_group": "P4/mmm", "property": "Bader charges", "method": {"name": "r²SCAN, with Bader's analysis of the density", "program": "our DFT code", "known_error": "In our tests on over 100 crystals, our DFT code's and VASP's mean charges of an element differed by 0.01 e in the median, and by about 0.3 e at most, in perchlorates, where our DFT code's match a calculation with all the electrons."}, "notes": ["Sites are numbered by element in the order of the structure's list, and are given only where an element's atoms differ by 0.05 e or more.", "A Bader charge is not an oxidation state: in a salt it's usually smaller, and in an alloy it also counts how the atoms share the space.", "Our own script averages the atoms' charges, and gives any maximum of the density on a bond between two like atoms of a non-metal or metalloid to those atoms.", "Electrons between the atoms, as in an electride, count as an atom's unless the density has a maximum there.", "The values leave out spin–orbit coupling."], "values": {"mean_charges_e": {"Ti": 1.47, "Ir": -1.62, "Zn": -0.87}, "charges_of_unlike_sites_e": {"Ti1": 1.54, "Ti2": 1.54, "Ti3": 1.37, "Ir1": -1.56, "Ir2": -1.69}, "mean_basin_volumes_Å3": {"Ti": 9.4, "Ir": 21.4, "Zn": 17.3}}, "structure": {"cell": {"a": 3.184, "c": 14.773}, "sites": [["Ti", "1a", 0, 0, 0], ["Ti", "2g", 0, 0, 0.1983], ["Ti", "2g", 0, 0, 0.3974], ["Ir", "2h", 0.5, 0.5, 0.0993], ["Ir", "2h", 0.5, 0.5, 0.2988], ["Zn", "1d", 0.5, 0.5, 0.5]], "relaxed_in": "r²SCAN", "starting_structure": "a calculated one from the Alexandria database"}, "ground_state": {"method": "r²SCAN", "program": "our DFT code", "energy_above_hull_meV_per_atom": 80, "magnetic_order": "none"}, "run_times": {"this_property": ["Our DFT code, r²SCAN single point with Bader charges (10 atoms, 576 k-points): 32 s on 4 vCPUs (AMD EPYC)."]}}